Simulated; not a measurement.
{"formula": "KGeF6", "space_group": "R-3m", "property": "band gap", "method": {"name": "HSE06, without phonons or spin–orbit coupling", "program": "dft", "known_error": "In our tests HSE06 and r²SCAN disagreed on which magnets are half-metals, as on Co₂MnSi and Co₂FeSi, and we have no test of one spin's gap against measurement."}, "notes": ["HSE06 exaggerates a metal's splitting of the spins, and can make a half-metal of one that really has no such gap, or no moments.", "The calculation keeps the crystal's symmetry, so it could miss a gap that needs orbitals or charges to order, or atoms to pair.", "The remaining notes are on the crystal's structure and ground state.", "r²SCAN can give a metal moments that are too large, or that the real one lacks, and can choose the wrong order."], "caution": "The crystal's structure or ground state is in some doubt; see the notes after the results.", "values": {"band_gap_eV": 0.0, "gap_of_one_spin_eV": 9.47, "sizes_of_the_largest_moments_within_atomic_spheres_μB": {"F": 0.16}}, "structure": {"cell": {"a": 7.291, "c": 7.284}, "sites": [["K", "3a", 0, 0, 0], ["Ge", "3b", 0, 0, 0.5], ["F", "18h", 0.1148, 0.8852, 0.6456]], "relaxed_in": "r²SCAN", "starting_structure": "a calculated one from the Alexandria database"}, "ground_state": {"method": "r²SCAN", "program": "dft", "energy_above_hull_meV_per_atom": 91, "band_gap_eV": 0.0, "magnetic_order": "ferromagnetic", "kind_of_order_is_decided_in_this_method": false}, "notes_on_the_results": {"notes": ["The bands touch, cross or nearly do, so any gap is under 0.05 eV.", "The band edges aren't followed once the gap has closed, so how far the bands overlap or have crossed is unknown.", "It is a half-metal in HSE06: the majority spin has a gap of 9.47 eV, with the Fermi level about 1.1 eV above the gap's lower edge.", "In r²SCAN it is a half-metal too.", "The remaining notes are on the crystal's structure and ground state.", "The crystal's carriers and moments are those of holes in its anions' p bands. A functional without exact exchange spreads such holes too far, and so can a hybrid on the same symmetric structure. A real crystal would probably trap them, on single anions or in bonds between two, and not be a magnetic metal."]}, "run_times": {"this_property": ["HSE06 single point with band energies, 3 runs (8 atoms, 175 k-points, spin-polarised): from 34 s to 67 s (both of those: bands at 10 k-points) on 16 vCPUs (Intel Xeon), summing to 2.8 min."]}}